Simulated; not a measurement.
{"material": "amorphous Ga₂O₃ on GaSb", "family": "amorphous insulators on silicon, germanium and other cubic channels", "design": {"channel": "GaSb", "host": "Ga", "guest": null, "share": 0.3, "nitrogen": 0}, "what": "one periodic stack of amorphous Ga₂O₃ and GaSb(001), with two interfaces", "formula": "Ga122O123Sb40", "method": "A stack is periodic, with two abrupt interfaces on GaSb(001), and has no native oxide, interlayer, hydrogen or fixed charge. Both of the channel's faces end in Ga. The insulator has just enough extra anions to take the electrons of the faces' cut bonds. The insulator was melted and quenched between the faces by the learned potential PET-MAD, with every mass set to 25 u, under restraints that keep the channel whole, its back bonds free of anions, the anions apart and the film unpolarised. Then r²SCAN relaxed it for up to about eight steps at one k-point, with the channel's inner planes held, and lined up the two sides by the potentials at their atoms. The insulator's edges are medians over 6 cells of the glass alone, which PET-MAD quenched and r²SCAN relaxed. They are from PBE0 with 1/ε∞ of exact exchange, in one snapshot of PET-MAD's zero-point and 300 K vibrations. The channel's edges are HSE06's at r²SCAN's lattice, with the valence edge raised as spin–orbit coupling raises r²SCAN's. The code is our DFT code, but for the channel's lattice and spin–orbit shift and the glass's ε∞, which are VASP's.", "check_against_measurements": {"summary": "This method failed its check, against internal photoemission from one group on 12 channels and photoemission from seven groups on silicon. Between channels, a change in the insulator's conduction edge over the channel's valence edge was 0.68 eV off (root mean square), where 0.5 was allowed and predicting no change gives 0.70. A change of insulator was 0.69 eV off for electrons, against 0.64, and 0.87 for holes, against 0.92. Without silica, both were about twice as far off as predicting no change. Against internal photoemission, the conduction edges of insulators other than silica lay 0.5 eV too low on silicon, on average, and 0.5 eV too high on germanium. Barriers for holes were 0.7 eV too high on average, and Al₂O₃'s and HfO₂'s on silicon 0.9 to 2.3 eV too high. Nine of the alloy channels weren't compared, SiGe among them. The channel's gap, which the barrier for electrons subtracts, is unchecked, as are the density, the permittivity and the bonds.", "properties": {}}, "caveats": ["The potential feels no long-range field, and it sets where the ions near the interface end up, and so the interface's dipole. Melting eight pairs again in r²SCAN moved their mean barriers by up to 0.7 eV, and the standard errors leave that out.", "A stack has a gap if r²SCAN gives it over 0.3 eV at its one k-point. The others are averaged in, and the mean is unsound if they are the majority.", "By our own rule, a cell is partly crystallised if its cations' strongest Bragg peak is over half a perfect crystal's. Glassy ones have 0.15 to 0.4 of it, and some lie between.", "The hybrid's gaps of these glasses can miss those of real films by about 2 eV either way. Silica's is 9.9 eV against a measured 8.9 (Afanas'ev and Stesmans, 2000)."], "this_stack": {"electron_barrier_ev": -0.193, "hole_barrier_ev": 4.362, "r2scan_gap_at_one_k_point_ev": 0.31}, "mean_of_all_stacks": {"electron_barrier_ev": -0.024, "hole_barrier_ev": 4.194, "percent_with_a_gap": 70.0}, "partly_crystallised": false, "strongest_bragg_peak_of_the_cations": 0.227, "mean_atom_of_the_channel_faces": {"bonds_to_insulator_anions": 2.0, "bonds_to_insulator_cations": 0.188, "bonds_along_the_face": 0.0, "share_with_under_four_bonds": 0.062}, "largest_force_left_ev_angstrom": 0.102, "quench_ps": 14.7, "structure_from_learned_potential": {"lattice_angstrom": [[12.272, 0.0, 0.0], [0.0, 12.272, 0.0], [0.0, 0.0, 34.786]], "sites_fractional": [["Ga", 0.0197, 0.0026, 0.4428], ["Ga", 0.2216, 0.2033, 0.4473], ["Ga", 0.0281, 0.5409, 0.4505], ["Ga", 0.2535, 0.704, 0.4374], ["Ga", 0.5259, 0.0518, 0.4495], ["Ga", 0.7454, 0.2171, 0.4438], ["Ga", 0.5241, 0.4993, 0.4328], ["Ga", 0.706, 0.727, 0.4406], ["Sb", 0.1179, 0.3713, 0.4062], ["Sb", 0.3757, 0.1273, 0.3987], ["Sb", 0.1357, 0.8637, 0.4001], ["Sb", 0.3807, 0.6051, 0.3892], ["Sb", 0.6442, 0.3629, 0.3951], ["Sb", 0.8839, 0.1159, 0.3973], ["Sb", 0.6143, 0.8868, 0.4014], ["Sb", 0.8746, 0.6298, 0.4002], ["Ga", 0.999, 0.2529, 0.3553], ["Ga", 0.2529, 0.9983, 0.3548], ["Ga", 0.0002, 0.7509, 0.3545], ["Ga", 0.2374, 0.4854, 0.3532], ["Ga", 0.4998, 0.2526, 0.3537], ["Ga", 0.7491, 0.9962, 0.3547], ["Ga", 0.5019, 0.7556, 0.3537], ["Ga", 0.7567, 0.5016, 0.3534], ["Sb", 0.125, 0.125, 0.3087], ["Sb", 0.375, 0.375, 0.3087], ["Sb", 0.125, 0.625, 0.3087], ["Sb", 0.375, 0.875, 0.3087], ["Sb", 0.625, 0.125, 0.3087], ["Sb", 0.875, 0.375, 0.3087], ["Sb", 0.625, 0.625, 0.3087], ["Sb", 0.875, 0.875, 0.3087], ["Ga", 0.0, 0.0, 0.2646], ["Ga", 0.25, 0.25, 0.2646], ["Ga", 0.0, 0.5, 0.2646], ["Ga", 0.25, 0.75, 0.2646], ["Ga", 0.5, 0.0, 0.2646], ["Ga", 0.75, 0.25, 0.2646], ["Ga", 0.5, 0.5, 0.2646], ["Ga", 0.75, 0.75, 0.2646], ["Sb", 0.125, 0.375, 0.2205], ["Sb", 0.375, 0.125, 0.2205], ["Sb", 0.125, 0.875, 0.2205], ["Sb", 0.375, 0.625, 0.2205], ["Sb", 0.625, 0.375, 0.2205], ["Sb", 0.875, 0.125, 0.2205], ["Sb", 0.625, 0.875, 0.2205], ["Sb", 0.875, 0.625, 0.2205], ["Ga", 0.0, 0.25, 0.1764], ["Ga", 0.25, 0.0, 0.1764], ["Ga", 0.0, 0.75, 0.1764], ["Ga", 0.25, 0.5, 0.1764], ["Ga", 0.5, 0.25, 0.1764], ["Ga", 0.75, 0.0, 0.1764], ["Ga", 0.5, 0.75, 0.1764], ["Ga", 0.75, 0.5, 0.1764], ["Sb", 0.125, 0.125, 0.1323], ["Sb", 0.375, 0.375, 0.1323], ["Sb", 0.125, 0.625, 0.1323], ["Sb", 0.375, 0.875, 0.1323], ["Sb", 0.625, 0.125, 0.1323], ["Sb", 0.875, 0.375, 0.1323], ["Sb", 0.625, 0.625, 0.1323], ["Sb", 0.875, 0.875, 0.1323], ["Ga", 0.0005, 0.9966, 0.0871], ["Ga", 0.252, 0.2473, 0.088], ["Ga", 0.0011, 0.5039, 0.0872], ["Ga", 0.2548, 0.7468, 0.0866], ["Ga", 0.4971, 0.0005, 0.0842], ["Ga", 0.748, 0.2515, 0.0919], ["Ga", 0.4963, 0.5058, 0.0891], ["Ga", 0.7496, 0.7598, 0.0867], ["Sb", 0.1401, 0.3833, 0.0444], ["Sb", 0.3613, 0.1222, 0.0399], ["Sb", 0.1291, 0.8731, 0.0429], ["Sb", 0.3945, 0.6357, 0.0407], ["Sb", 0.6266, 0.3783, 0.0503], ["Sb", 0.8776, 0.1421, 0.0483], ["Sb", 0.6387, 0.891, 0.0382], ["Sb", 0.8682, 0.6264, 0.0443], ["Ga", 0.9677, 0.3054, 0.0097], ["Ga", 0.1973, 0.0257, 0.994], ["Ga", 0.031, 0.7123, 0.0055], ["Ga", 0.3066, 0.4697, 0.0032], ["Ga", 0.5026, 0.2585, 0.0071], ["Ga", 0.7357, 0.0669, 0.9975], ["Ga", 0.555, 0.7319, 0.9946], ["Ga", 0.7428, 0.4931, 0.0017], ["O", 0.7101, 0.2605, 0.8214], ["Ga", 0.2138, 0.2315, 0.7364], ["O", 0.4361, 0.1235, 0.9152], ["O", 0.7452, 0.1564, 0.7553], ["O", 0.0034, 0.467, 0.924], ["Ga", 0.3951, 0.364, 0.8068], ["O", 0.824, 0.6153, 0.564], ["Ga", 0.9813, 0.8608, 0.6458], ["Ga", 0.8382, 0.2672, 0.7345], ["Ga", 0.4074, 0.1526, 0.7724], ["Ga", 0.3236, 0.1668, 0.5963], ["O", 0.6742, 0.9938, 0.7027], ["O", 0.8167, 0.4088, 0.6223], ["Ga", 0.1485, 0.7856, 0.7889], ["Ga", 0.9729, 0.1187, 0.9517], ["O", 0.5353, 0.2368, 0.7514], ["Ga", 0.6991, 0.8106, 0.6246], ["O", 0.7738, 0.2131, 0.6823], ["O", 0.7475, 0.3823, 0.7535], ["O", 0.2631, 0.88, 0.6109], ["O", 0.1717, 0.3208, 0.6964], ["Ga", 0.5868, 0.7048, 0.703], ["O", 0.3586, 0.6787, 0.8658], ["Ga", 0.6322, 0.3162, 0.7802], ["O", 0.7875, 0.11, 0.8635], ["O", 0.7829, 0.7643, 0.8276], ["O", 0.9511, 0.2652, 0.9589], ["O", 0.5728, 0.6245, 0.8241], ["Ga", 0.8112, 0.8666, 0.7904], ["Ga", 0.1337, 0.5458, 0.9347], ["O", 0.3688, 0.0398, 0.6365], ["O", 0.2482, 0.2246, 0.499], ["O", 0.6466, 0.7714, 0.577], ["O", 0.5167, 0.6089, 0.5348], ["Ga", 0.2113, 0.9954, 0.6435], ["O", 0.8518, 0.7989, 0.6207], ["Ga", 0.7414, 0.2573, 0.8739], ["Ga", 0.7734, 0.7597, 0.8822], ["Ga", 0.7454, 0.5117, 0.7252], ["Ga", 0.9428, 0.7045, 0.7273], ["O", 0.2903, 0.07, 0.5553], ["O", 0.6062, 0.2393, 0.8978], ["Ga", 0.3619, 0.821, 0.8469], ["Ga", 0.5532, 0.4642, 0.5215], ["O", 0.8528, 0.8242, 0.741], ["O", 0.6094, 0.1574, 0.9817], ["O", 0.504, 0.6113, 0.6744], ["O", 0.5455, 0.1393, 0.6788], ["Ga", 0.6083, 0.0241, 0.6543], ["O", 0.1849, 0.6328, 0.8043], ["O", 0.9254, 0.222, 0.7847], ["Ga", 0.153, 0.851, 0.5762], ["O", 0.3457, 0.6923, 0.4832], ["Ga", 0.2111, 0.0089, 0.8258], ["O", 0.6953, 0.4342, 0.5394], ["O", 0.0602, 0.7648, 0.609], ["O", 0.3949, 0.6012, 0.7613], ["O", 0.6682, 0.4522, 0.6834], ["O", 0.9322, 0.3418, 0.7041], ["Ga", 0.1764, 0.0833, 0.5192], ["Ga", 0.172, 0.3023, 0.5353], ["Ga", 0.0936, 0.1587, 0.871], ["O", 0.1151, 0.425, 0.5161], ["O", 0.7285, 0.055, 0.6227], ["O", 0.0657, 0.0926, 0.9914], ["Ga", 0.3971, 0.1497, 0.6737], ["O", 0.7499, 0.7418, 0.4896], ["O", 0.2387, 0.0888, 0.8719], ["Ga", 0.1463, 0.6613, 0.68], ["Ga", 0.9457, 0.3342, 0.6099], ["Ga", 0.434, 0.0512, 0.5384], ["Ga", 0.4578, 0.2322, 0.8775], ["O", 0.6302, 0.5633, 0.6086], ["O", 0.7618, 0.6257, 0.9016], ["Ga", 0.3228, 0.0231, 0.9095], ["O", 0.9364, 0.7824, 0.5394], ["Ga", 0.3651, 0.6313, 0.6474], ["O", 0.2108, 0.6001, 0.6359], ["O", 0.8498, 0.3458, 0.8891], ["O", 0.1036, 0.953, 0.5409], ["O", 0.1991, 0.9505, 0.6918], ["O", 0.0991, 0.5586, 0.7155], ["Ga", 0.1852, 0.2844, 0.6439], ["O", 0.4753, 0.156, 0.5773], ["O", 0.4097, 0.4929, 0.6258], ["O", 0.5048, 0.7893, 0.9509], ["Ga", 0.5172, 0.8958, 0.7663], ["Ga", 0.6134, 0.1179, 0.73], ["O", 0.4874, 0.3808, 0.5592], ["O", 0.0248, 0.7569, 0.6851], ["Ga", 0.0141, 0.0592, 0.7792], ["O", 0.5854, 0.6306, 0.4522], ["O", 0.8219, 0.287, 0.4812], ["O", 0.4276, 0.726, 0.61], ["O", 0.6876, 0.99, 0.5369], ["O", 0.4291, 0.0423, 0.488], ["Ga", 0.5292, 0.5678, 0.7759], ["O", 0.2649, 0.9752, 0.9526], ["Ga", 0.725, 0.3348, 0.6566], ["O", 0.0853, 0.1789, 0.5491], ["O", 0.5153, 0.5264, 0.9088], ["O", 0.3404, 0.2586, 0.6429], ["Ga", 0.7503, 0.5001, 0.5844], ["O", 0.1355, 0.0798, 0.4665], ["Ga", 0.3551, 0.7223, 0.7362], ["O", 0.7125, 0.2207, 0.5636], ["Ga", 0.011, 0.3337, 0.8043], ["O", 0.6365, 0.9916, 0.9182], ["O", 0.8727, 0.0057, 0.7939], ["O", 0.5965, 0.3351, 0.628], ["Ga", 0.4967, 0.6948, 0.4896], ["Ga", 0.4033, 0.4313, 0.931], ["O", 0.8235, 0.0664, 0.9523], ["Ga", 0.8551, 0.6754, 0.5134], ["O", 0.3314, 0.1432, 0.7203], ["Ga", 0.2522, 0.5817, 0.8465], ["O", 0.2926, 0.6986, 0.689], ["O", 0.0927, 0.9264, 0.774], ["O", 0.0725, 0.3025, 0.8535], ["Ga", 0.0696, 0.5555, 0.781], ["O", 0.2195, 0.8577, 0.8351], ["Ga", 0.5538, 0.484, 0.6468], ["O", 0.6193, 0.7955, 0.8759], ["O", 0.7273, 0.4409, 0.9503], ["O", 0.9345, 0.1832, 0.6214], ["O", 0.4478, 0.2283, 0.8255], ["Ga", 0.8734, 0.3905, 0.9399], ["Ga", 0.6193, 0.7718, 0.8235], ["O", 0.079, 0.3739, 0.6255], ["Ga", 0.6577, 0.5628, 0.9296], ["O", 0.4247, 0.3769, 0.9813], ["Ga", 0.4174, 0.8874, 0.6104], ["Ga", 0.4746, 0.5787, 0.8607], ["O", 0.2996, 0.0389, 0.7846], ["Ga", 0.8445, 0.1033, 0.6539], ["O", 0.0224, 0.5708, 0.5788], ["O", 0.1501, 0.538, 0.8811], ["O", 0.3674, 0.4852, 0.8372], ["O", 0.0218, 0.7001, 0.7727], ["Ga", 0.5412, 0.6639, 0.583], ["O", 0.6399, 0.6131, 0.7426], ["O", 0.4711, 0.8263, 0.8109], ["O", 0.9054, 0.0336, 0.5645], ["Ga", 0.7997, 0.1383, 0.8073], ["O", 0.4084, 0.913, 0.8862], ["O", 0.1133, 0.1217, 0.7445], ["Ga", 0.7806, 0.8919, 0.7021], ["Ga", 0.0334, 0.0969, 0.5911], ["O", 0.4707, 0.9219, 0.5626], ["O", 0.6592, 0.867, 0.7822], ["O", 0.5311, 0.424, 0.7919], ["O", 0.9097, 0.3653, 0.5572], ["O", 0.4813, 0.4417, 0.4782], ["O", 0.5628, 0.8952, 0.6354], ["Ga", 0.5793, 0.1235, 0.9315], ["O", 0.5112, 0.0394, 0.7602], ["O", 0.0629, 0.9711, 0.6217], ["Ga", 0.2433, 0.6239, 0.5136], ["Ga", 0.7919, 0.0052, 0.903], ["Ga", 0.9528, 0.9304, 0.5278], ["O", 0.8861, 0.4275, 0.9961], ["O", 0.305, 0.2825, 0.7756], ["Ga", 0.572, 0.2686, 0.5807], ["Ga", 0.1634, 0.6135, 0.5873], ["O", 0.8471, 0.8718, 0.9016], ["O", 0.9839, 0.4786, 0.8227], ["O", 0.6408, 0.6117, 0.981], ["Ga", 0.7593, 0.0734, 0.569], ["O", 0.1073, 0.6535, 0.968], ["O", 0.2646, 0.8225, 0.7571], ["O", 0.0818, 0.0867, 0.825], ["O", 0.939, 0.5576, 0.4962], ["Ga", 0.7869, 0.3127, 0.529], ["O", 0.0098, 0.0879, 0.9037], ["O", 0.7041, 0.7727, 0.678], ["O", 0.2728, 0.497, 0.9509], ["O", 0.0892, 0.4048, 0.7661], ["O", 0.3701, 0.3369, 0.8948], ["Ga", 0.6028, 0.8743, 0.5384], ["Ga", 0.5399, 0.8726, 0.911], ["Ga", 0.358, 0.4292, 0.5809], ["O", 0.5462, 0.8293, 0.494], ["O", 0.1734, 0.1414, 0.6225], ["Ga", 0.9937, 0.4786, 0.5376], ["Ga", 0.0574, 0.4144, 0.7117], ["O", 0.2748, 0.5367, 0.5571], ["O", 0.6334, 0.1419, 0.4633], ["O", 0.8744, 0.5762, 0.7227], ["O", 0.2671, 0.3096, 0.5775], ["O", 0.4886, 0.7995, 0.7264], ["Ga", 0.2118, 0.9783, 0.7418], ["O", 0.1543, 0.6193, 0.4686], ["Ga", 0.0221, 0.4415, 0.8726], ["O", 0.1894, 0.722, 0.5501], ["O", 0.8889, 0.9675, 0.6744], ["O", 0.9288, 0.9501, 0.4784], ["Ga", 0.9342, 0.7055, 0.5861]]}, "structure_after_r2scan": {"lattice_angstrom": [[12.272, 0.0, 0.0], [0.0, 12.272, 0.0], [0.0, 0.0, 34.786]], "sites_fractional": [["Ga", 0.0148, 0.9991, 0.441], ["Ga", 0.2163, 0.2015, 0.446], ["Ga", 0.022, 0.5397, 0.4474], ["Ga", 0.2501, 0.7031, 0.4336], ["Ga", 0.5223, 0.0509, 0.4469], ["Ga", 0.7439, 0.2137, 0.4416], ["Ga", 0.5195, 0.4979, 0.4292], ["Ga", 0.7042, 0.7253, 0.438], ["Sb", 0.1134, 0.3684, 0.4064], ["Sb", 0.372, 0.1288, 0.3983], ["Sb", 0.1343, 0.8632, 0.3994], ["Sb", 0.3782, 0.6044, 0.3865], ["Sb", 0.6441, 0.3614, 0.3946], ["Sb", 0.8825, 0.1141, 0.3961], ["Sb", 0.6137, 0.8869, 0.4009], ["Sb", 0.8726, 0.6304, 0.399], ["Ga", 0.9973, 0.2513, 0.3542], ["Ga", 0.2525, 0.9983, 0.3541], ["Ga", 0.0, 0.7513, 0.3535], ["Ga", 0.2339, 0.4819, 0.3525], ["Ga", 0.4988, 0.2523, 0.3531], ["Ga", 0.7479, 0.9946, 0.3537], ["Ga", 0.5025, 0.7566, 0.3529], ["Ga", 0.7554, 0.4998, 0.3526], ["Sb", 0.125, 0.125, 0.3087], ["Sb", 0.375, 0.375, 0.3087], ["Sb", 0.125, 0.625, 0.3087], ["Sb", 0.375, 0.875, 0.3087], ["Sb", 0.625, 0.125, 0.3087], ["Sb", 0.875, 0.375, 0.3087], ["Sb", 0.625, 0.625, 0.3087], ["Sb", 0.875, 0.875, 0.3087], ["Ga", 0.0, 0.0, 0.2646], ["Ga", 0.25, 0.25, 0.2646], ["Ga", 0.0, 0.5, 0.2646], ["Ga", 0.25, 0.75, 0.2646], ["Ga", 0.5, 0.0, 0.2646], ["Ga", 0.75, 0.25, 0.2646], ["Ga", 0.5, 0.5, 0.2646], ["Ga", 0.75, 0.75, 0.2646], ["Sb", 0.125, 0.375, 0.2205], ["Sb", 0.375, 0.125, 0.2205], ["Sb", 0.125, 0.875, 0.2205], ["Sb", 0.375, 0.625, 0.2205], ["Sb", 0.625, 0.375, 0.2205], ["Sb", 0.875, 0.125, 0.2205], ["Sb", 0.625, 0.875, 0.2205], ["Sb", 0.875, 0.625, 0.2205], ["Ga", 0.0, 0.25, 0.1764], ["Ga", 0.25, 0.0, 0.1764], ["Ga", 0.0, 0.75, 0.1764], ["Ga", 0.25, 0.5, 0.1764], ["Ga", 0.5, 0.25, 0.1764], ["Ga", 0.75, 0.0, 0.1764], ["Ga", 0.5, 0.75, 0.1764], ["Ga", 0.75, 0.5, 0.1764], ["Sb", 0.125, 0.125, 0.1323], ["Sb", 0.375, 0.375, 0.1323], ["Sb", 0.125, 0.625, 0.1323], ["Sb", 0.375, 0.875, 0.1323], ["Sb", 0.625, 0.125, 0.1323], ["Sb", 0.875, 0.375, 0.1323], ["Sb", 0.625, 0.625, 0.1323], ["Sb", 0.875, 0.875, 0.1323], ["Ga", 0.0015, 0.9943, 0.0877], ["Ga", 0.2514, 0.2476, 0.0879], ["Ga", 0.0003, 0.5045, 0.0872], ["Ga", 0.2552, 0.7457, 0.0868], ["Ga", 0.4958, 0.0004, 0.0846], ["Ga", 0.7468, 0.2521, 0.0915], ["Ga", 0.4942, 0.5071, 0.0891], ["Ga", 0.7489, 0.7609, 0.0866], ["Sb", 0.1364, 0.3809, 0.0432], ["Sb", 0.3581, 0.1189, 0.0395], ["Sb", 0.1274, 0.8687, 0.0426], ["Sb", 0.3911, 0.6328, 0.0389], ["Sb", 0.6217, 0.3769, 0.0499], ["Sb", 0.874, 0.1351, 0.0484], ["Sb", 0.6335, 0.8887, 0.0373], ["Sb", 0.8655, 0.6258, 0.0436], ["Ga", 0.9657, 0.2947, 0.0102], ["Ga", 0.1993, 0.0181, 0.9943], ["Ga", 0.0297, 0.7088, 0.0054], ["Ga", 0.3027, 0.4654, 0.0024], ["Ga", 0.4993, 0.2543, 0.0073], ["Ga", 0.7317, 0.0602, 0.9977], ["Ga", 0.5472, 0.732, 0.9932], ["Ga", 0.7366, 0.4932, 0.0025], ["O", 0.7021, 0.2612, 0.8199], ["Ga", 0.2012, 0.2243, 0.736], ["O", 0.4349, 0.1202, 0.9131], ["O", 0.7347, 0.1518, 0.754], ["O", 0.9931, 0.4608, 0.927], ["Ga", 0.379, 0.3574, 0.8082], ["O", 0.8164, 0.6105, 0.5618], ["Ga", 0.9699, 0.8598, 0.643], ["Ga", 0.8255, 0.2649, 0.7335], ["Ga", 0.3973, 0.148, 0.7708], ["Ga", 0.313, 0.1649, 0.5951], ["O", 0.6654, 0.9889, 0.7009], ["O", 0.8064, 0.4059, 0.6209], ["Ga", 0.1374, 0.7792, 0.7887], ["Ga", 0.9681, 0.111, 0.9519], ["O", 0.5255, 0.2308, 0.7503], ["Ga", 0.6886, 0.8057, 0.6224], ["O", 0.7631, 0.211, 0.6808], ["O", 0.7308, 0.3782, 0.7513], ["O", 0.2551, 0.8795, 0.6079], ["O", 0.1556, 0.3179, 0.6977], ["Ga", 0.5734, 0.7012, 0.7009], ["O", 0.3492, 0.675, 0.8658], ["Ga", 0.618, 0.3135, 0.7797], ["O", 0.7859, 0.1116, 0.8608], ["O", 0.7743, 0.7546, 0.8235], ["O", 0.9481, 0.2578, 0.9582], ["O", 0.558, 0.618, 0.8219], ["Ga", 0.8024, 0.857, 0.7863], ["Ga", 0.1256, 0.5371, 0.935], ["O", 0.3584, 0.0413, 0.6345], ["O", 0.2405, 0.2212, 0.4979], ["O", 0.6366, 0.7683, 0.5748], ["O", 0.5115, 0.6053, 0.5312], ["Ga", 0.2023, 0.9931, 0.6416], ["O", 0.8411, 0.795, 0.6184], ["Ga", 0.7391, 0.2571, 0.8719], ["Ga", 0.7643, 0.7584, 0.8785], ["Ga", 0.7269, 0.5079, 0.7235], ["Ga", 0.9409, 0.6899, 0.7229], ["O", 0.2806, 0.067, 0.5539], ["O", 0.6059, 0.2363, 0.8964], ["Ga", 0.3546, 0.8161, 0.8462], ["Ga", 0.5469, 0.4605, 0.5179], ["O", 0.8469, 0.8147, 0.7374], ["O", 0.6072, 0.1535, 0.9808], ["O", 0.4932, 0.6102, 0.6704], ["O", 0.5346, 0.134, 0.6779], ["Ga", 0.5978, 0.0202, 0.6528], ["O", 0.1629, 0.6338, 0.81], ["O", 0.9142, 0.22, 0.7835], ["Ga", 0.147, 0.8445, 0.5729], ["O", 0.342, 0.6908, 0.4794], ["Ga", 0.2075, 0.0062, 0.8258], ["O", 0.6876, 0.4288, 0.5372], ["O", 0.0499, 0.7667, 0.6059], ["O", 0.3773, 0.5959, 0.7572], ["O", 0.6537, 0.4479, 0.681], ["O", 0.922, 0.338, 0.7044], ["Ga", 0.1673, 0.0801, 0.5174], ["Ga", 0.1628, 0.2981, 0.5337], ["Ga", 0.0795, 0.1475, 0.87], ["O", 0.1045, 0.4194, 0.5144], ["O", 0.7164, 0.0556, 0.6209], ["O", 0.0694, 0.0868, 0.988], ["Ga", 0.3867, 0.1486, 0.6725], ["O", 0.7375, 0.7359, 0.4886], ["O", 0.2284, 0.0845, 0.8719], ["Ga", 0.1347, 0.6612, 0.6725], ["Ga", 0.9362, 0.3326, 0.6086], ["Ga", 0.4236, 0.052, 0.5362], ["Ga", 0.4588, 0.2285, 0.8761], ["O", 0.6211, 0.5592, 0.6056], ["O", 0.748, 0.6249, 0.8976], ["Ga", 0.3197, 0.021, 0.9088], ["O", 0.9273, 0.7793, 0.5369], ["Ga", 0.3561, 0.63, 0.6429], ["O", 0.2048, 0.6002, 0.6298], ["O", 0.8481, 0.3456, 0.8894], ["O", 0.0948, 0.9486, 0.5391], ["O", 0.2023, 0.9488, 0.6902], ["O", 0.0721, 0.562, 0.7045], ["Ga", 0.174, 0.2825, 0.6448], ["O", 0.4641, 0.1559, 0.5754], ["O", 0.4015, 0.4912, 0.6214], ["O", 0.5086, 0.7859, 0.9471], ["Ga", 0.5056, 0.8892, 0.7643], ["Ga", 0.6034, 0.112, 0.7289], ["O", 0.4806, 0.3766, 0.5555], ["O", 0.0162, 0.7585, 0.6818], ["Ga", 0.0043, 0.0476, 0.7782], ["O", 0.5808, 0.6304, 0.4479], ["O", 0.8198, 0.2827, 0.4797], ["O", 0.418, 0.7238, 0.6054], ["O", 0.6968, 0.9743, 0.535], ["O", 0.4255, 0.0475, 0.4861], ["Ga", 0.5087, 0.5619, 0.7744], ["O", 0.2649, 0.9704, 0.9516], ["Ga", 0.7133, 0.3314, 0.6547], ["O", 0.0763, 0.175, 0.5478], ["O", 0.509, 0.523, 0.9078], ["O", 0.3281, 0.2586, 0.6427], ["Ga", 0.7419, 0.4958, 0.5821], ["O", 0.13, 0.0774, 0.4646], ["Ga", 0.3407, 0.7178, 0.7321], ["O", 0.7021, 0.214, 0.5605], ["Ga", 0.9973, 0.3309, 0.8041], ["O", 0.6354, 0.9917, 0.9139], ["O", 0.8611, 0.9992, 0.7908], ["O", 0.587, 0.3315, 0.6252], ["Ga", 0.4933, 0.6919, 0.4857], ["Ga", 0.3986, 0.4252, 0.9305], ["O", 0.8193, 0.0588, 0.9517], ["Ga", 0.8463, 0.6719, 0.511], ["O", 0.3231, 0.1456, 0.7194], ["Ga", 0.2393, 0.5773, 0.8499], ["O", 0.2806, 0.6946, 0.6846], ["O", 0.0787, 0.9151, 0.7712], ["O", 0.0571, 0.2922, 0.8527], ["Ga", 0.0424, 0.5561, 0.7916], ["O", 0.2133, 0.8551, 0.833], ["Ga", 0.5433, 0.4812, 0.6437], ["O", 0.6129, 0.7986, 0.8712], ["O", 0.7238, 0.4428, 0.9497], ["O", 0.9236, 0.1818, 0.6201], ["O", 0.4396, 0.2221, 0.824], ["Ga", 0.8659, 0.3839, 0.9438], ["Ga", 0.6105, 0.7628, 0.8199], ["O", 0.0703, 0.3699, 0.624], ["Ga", 0.6513, 0.5639, 0.9294], ["O", 0.4209, 0.3707, 0.98], ["Ga", 0.4095, 0.8844, 0.607], ["Ga", 0.4643, 0.5731, 0.8604], ["O", 0.2894, 0.0328, 0.7827], ["Ga", 0.8331, 0.1013, 0.6523], ["O", 0.0152, 0.5678, 0.5755], ["O", 0.137, 0.5236, 0.8817], ["O", 0.3538, 0.4858, 0.8348], ["O", 0.009, 0.6911, 0.7709], ["Ga", 0.5332, 0.6596, 0.5794], ["O", 0.6198, 0.6068, 0.7407], ["O", 0.4602, 0.8185, 0.8084], ["O", 0.8988, 0.0305, 0.5639], ["Ga", 0.791, 0.135, 0.8055], ["O", 0.4038, 0.9127, 0.8834], ["O", 0.1017, 0.1121, 0.7431], ["Ga", 0.7711, 0.8848, 0.7001], ["Ga", 0.0244, 0.0954, 0.5903], ["O", 0.4677, 0.9255, 0.5608], ["O", 0.6491, 0.856, 0.7777], ["O", 0.5127, 0.4178, 0.7899], ["O", 0.8994, 0.3629, 0.5561], ["O", 0.4755, 0.4401, 0.4747], ["O", 0.5523, 0.8919, 0.6334], ["Ga", 0.5783, 0.1203, 0.9308], ["O", 0.5003, 0.033, 0.7585], ["O", 0.0535, 0.9725, 0.6222], ["Ga", 0.2394, 0.6225, 0.509], ["Ga", 0.7955, 0.0059, 0.9011], ["Ga", 0.9424, 0.9279, 0.5261], ["O", 0.8737, 0.4114, 0.9982], ["O", 0.2888, 0.2761, 0.7765], ["Ga", 0.5636, 0.2654, 0.578], ["Ga", 0.1584, 0.6023, 0.5812], ["O", 0.8437, 0.8713, 0.8938], ["O", 0.9611, 0.47, 0.8268], ["O", 0.6348, 0.6119, 0.98], ["Ga", 0.7518, 0.0683, 0.5675], ["O", 0.1019, 0.65, 0.9665], ["O", 0.2492, 0.8131, 0.7548], ["O", 0.0738, 0.0767, 0.8235], ["O", 0.9324, 0.5562, 0.4935], ["Ga", 0.7794, 0.3074, 0.5269], ["O", 0.989, 0.0805, 0.9018], ["O", 0.6909, 0.7685, 0.6758], ["O", 0.2669, 0.4885, 0.9496], ["O", 0.0657, 0.419, 0.7669], ["O", 0.3737, 0.3385, 0.8907], ["Ga", 0.5965, 0.8715, 0.5354], ["Ga", 0.5377, 0.8736, 0.9081], ["Ga", 0.3514, 0.4244, 0.5769], ["O", 0.5335, 0.8289, 0.4921], ["O", 0.1636, 0.1411, 0.6216], ["Ga", 0.9828, 0.4748, 0.5347], ["Ga", 0.043, 0.4183, 0.7118], ["O", 0.2698, 0.5305, 0.5515], ["O", 0.6321, 0.1383, 0.4613], ["O", 0.8536, 0.5737, 0.719], ["O", 0.2596, 0.3063, 0.5753], ["O", 0.4741, 0.7961, 0.7235], ["Ga", 0.1997, 0.9681, 0.7407], ["O", 0.1501, 0.6166, 0.4646], ["Ga", 0.9937, 0.4209, 0.8764], ["O", 0.1834, 0.7171, 0.5465], ["O", 0.8752, 0.9641, 0.6715], ["O", 0.9215, 0.95, 0.4767], ["Ga", 0.9257, 0.7026, 0.5835]]}, "definitions": "The barrier for holes is the channel's valence edge less the insulator's, and that for electrons is the insulator's conduction edge less the channel's. By our own rule, the glass's valence edge passes over one filled level for every 20 anions, which in oxides usually puts it 0.2 to 0.7 eV under the highest, and with nitrogen can put it further. Its conduction edge passes over up to as many empty levels that are spread over fewer than ten atoms.", "run_times": ["r²SCAN and HSE06 on the channel's crystal in our DFT code (8 atoms): 64 s on 16 vCPUs (AMD EPYC).", "melt, quench and vibrations of the glass with PET-MAD, 6 runs (125 atoms): 2,142 to 2,286 s each on 4 vCPUs (AMD EPYC).", "r²SCAN relaxation of the glass in our DFT code, 6 runs (125 atoms): 135 to 645 s each on 16 vCPUs (AMD EPYC, Intel Xeon).", "levels of the glass in our DFT code, once with HSE06 and twice with dielectric-dependent PBE0, 6 runs (125 atoms): 434 to 827 s each on 16 vCPUs (AMD EPYC).", "melt and quench of the insulator on the channel with PET-MAD, 10 runs (285 atoms): 705 to 1,289 s each on 16 vCPUs (AMD EPYC, Intel Xeon).", "r²SCAN relaxation of the stack in our DFT code, 10 runs (285 atoms): 367 to 1,339 s each on 16 vCPUs (AMD EPYC, Intel Xeon)."]}